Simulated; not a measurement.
{"formula": "BiSCl", "space_group": "Pnma", "property": "lattice thermal conductivity", "of": {"temperature_K": 600}, "method": {"name": "the phonons' Boltzmann equation with three-phonon, four-phonon and isotope scattering, and wave-like tunnelling between branches, on forces from r²SCAN+rVV10", "program": "The DFT code, phono3py 4.13 and FourPhonon 1.3, with our own scripts for the force constants", "known_error": "In our tests near 300 K, some in PBEsol, crystals that were too anharmonic for this method or had imaginary modes came out at 0.3 to 4 times the measured value."}, "notes": ["Wavevectors q are in the reciprocal axes of the conventional cell.", "The vibrations are calculated without spin–orbit coupling, which can shift them with such heavy atoms.", "The remaining notes are on the crystal's structure and ground state.", "Without spin–orbit coupling, the gap in r²SCAN+rVV10 of a compound of Pb, Bi or Po can be far wider than the real one, as it is in PbTe and Bi₂Te₃.", "With spin–orbit coupling a gap in r²SCAN+rVV10 is usually too narrow, so it needn't be nearer the real one than the gap without."], "caution": "Some of these results are doubtful; see the notes after them.", "values": {"conductivity_W_per_m_K": null}, "structure": {"cell": {"a": 7.815, "b": 3.99, "c": 9.898}, "sites": [["Bi", "4c", 0.1394, 0.25, 0.1342], ["S", "4c", 0.3225, 0.25, 0.451], ["Cl", "4c", 0.0175, 0.25, 0.6909]], "relaxed_in": "r²SCAN+rVV10", "starting_structure": "a measured one from the Crystallography Open Database"}, "ground_state": {"method": "r²SCAN+rVV10", "program": "dft", "energy_above_hull_meV_per_atom": 0, "magnetic_order": "none"}, "notes_on_the_results": {"notes": ["The conductivity isn't settled, since at 600 K the calculated widths of its phonons are on average 9.0% of their frequencies, and we trust this perturbation theory only up to 8%. The fitted force constants give no imaginary phonon.", "Much of the heat would pass by tunnelling between modes, which this method overestimates in a crystal of weakly bound layers, chains or molecules. The solution itself came to 0.74 W/(m K), as a mean over directions. That and the figures below may be far off, and count as no values. In our tests, crystals that were too anharmonic mostly came out at 0.4 to 0.9 times their measured conductivities, but CuI at 4 times. The force constants were fitted to the forces in 118 randomly displaced supercells, with Born charges found by perturbation theory with r²SCAN.", "By direction, the solution came to 0.38 W/(m K) along a, 1.35 along b and 0.48 along c. The lowest isn't settled, since much of it is tunnelling between modes, which this method overestimates across weakly bound layers or chains. The middle principal value, 0.48, may be too high, since 35% of it is tunnelling between modes, which this method overestimates across weakly bound chains or molecules.", "The heat capacity is 1.59 MJ/(m³ K). In displacements as large as classical thermal motion's, the cubic forces are 24% of the harmonic ones. The strongest bonds set that figure, which says little of a loosely held atom. Over all the modes, most of which carry little heat, the phonons' widths are on average 9.0% of their frequencies. Four-phonon collisions make 23% of the scattering of those that carry the heat.", "Half of the heat is carried by phonons below 29 cm⁻¹, and nine tenths below 91, in a spectrum that reaches 307 and whose widest gap runs from 198 to 221. Half is carried by free paths of over 6.4 nm, in modes that hold 1.8% of the heat capacity. Half is carried by phonons that are faster than 1.5 km/s, and half by those that live longer than 4.6 ps. These medians follow whichever modes still carry the heat, so more scattering can raise them.", "By frequency, in steps of 20 cm⁻¹ from zero, the shares of the heat are 28, 38, 11, 12, 3, 3 and 2%, with 4% above 140. By branch, counted from the lowest at each wavevector, the first 6 carry 21, 21, 21, 7, 2 and 2%, and the other 30 together 26%.", "These are the 8 modes with the largest shares of the heat on this mesh of 735 wavevectors, each with its number of equivalent wavevectors, its frequency, speed and lifetime, and their joint share: branch 3 at q = (0, 1/15, 0), ×2, 19 cm⁻¹, 3.4 km/s, 20 ps, 2.9%; branch 3 at q = (0, 1/15, 1/7), ×4, 23 cm⁻¹, 3.1 km/s, 13 ps, 2.5%; branch 2 at q = (1/7, 1/15, 1/7), ×8, 16 cm⁻¹, 1.8 km/s, 17 ps, 2.0%; branch 3 at q = (0, 0, 1/7), ×2, 11 cm⁻¹, 2.2 km/s, 36 ps, 1.7%; branch 2 at q = (0, 1/15, 0), ×2, 9 cm⁻¹, 1.7 km/s, 42 ps, 1.5%; branch 3 at q = (1/7, 0, 1/7), ×4, 21 cm⁻¹, 2.4 km/s, 11 ps, 1.4%; branch 1 at q = (0, 0, 1/7), ×2, 7 cm⁻¹, 1.5 km/s, 61 ps, 1.4%; branch 1 at q = (0, 1/15, 1/7), ×4, 10 cm⁻¹, 1.4 km/s, 32 ps, 1.3%. The modes nearest Γ also stand for the longer waves that the mesh misses, so their shares, and those of the lowest frequencies, depend on the mesh. The four-phonon rates are sampled at random, so the lifetime and share of a mode that is scattered mostly that way can be far off.", "It would be 25% higher without four-phonon scattering, the same with one isotope of each element, and 2% lower by relaxation times, which treat every collision as resisting the flow. Tunnelling between modes gives 24% of it, or 0.18 W/(m K), which is left out of the shares of the heat above. Our own correction for the longest sound waves, which phono3py's mesh samples poorly, gives 8% of the conductivity. In grains of 100 nm, whose walls scatter every phonon, it is 0.66 W/(m K), or 89% as much. That includes 0.18 W/(m K) of tunnelling, which was calculated again with the walls' scattering added to the modes' widths. Of the heat in those grains, tunnelling aside, half is carried below 32 cm⁻¹ and nine tenths below 101, and the lowest three branches carry 58%. Tunnelling isn't calculated again for the mean values without four-phonon scattering and with one isotope of each element, but is held at 0.18 W/(m K).", "By the fitted force constants, the lowest optical mode at Γ is 28 cm⁻¹, moving the atoms mostly along b, with 92% of its kinetic energy on Bi; and the lowest mode of the waves that double the cell, at q = (1/2, 0, 1/2), is 21 cm⁻¹, with 80% of its kinetic energy on Bi and 11% on S. Under 40 cm⁻¹ the fit can be off by tens of cm⁻¹, and can hide a weak instability. A mode can be low because its atoms are heavy, so these shares needn't show which atom is held most loosely.", "At 600 K its phonons are strongly damped. Heat then also shifts their frequencies, which is left out, and can change the value by a third or more.", "A separate calculation of its harmonic spectrum, by frozen waves, found no imaginary mode at its own wavevectors."]}, "run_times": {"this_property": ["Drawing of randomly displaced supercells: 2 s on 4 vCPUs (AMD EPYC).", "r²SCAN+rVV10 single point, 112 runs: from 7 s (48 atoms, 4 k-points) to 26 s (60 atoms, 2 k-points) on 16 vCPUs (AMD EPYC), summing to 20 min.", "r²SCAN+rVV10 single point, 10 runs: from 13 s (36 atoms, 4 k-points) to 19 s (48 atoms, 2 k-points) on 4 vCPUs (AMD EPYC), summing to 2.6 min.", "r²SCAN DFPT permittivity and Born charges with their ground state (12 atoms, 60 k-points, further k-points of its own for the field's response): 34 s on 16 vCPUs (AMD EPYC).", "phono3py and FourPhonon, phonon Boltzmann transport with three-phonon scattering and randomly sampled four-phonon processes, after a fit of force constants to given forces (12 atoms, 735 three-phonon q-points): 4.1 min on 16 vCPUs (AMD EPYC).", "Together these used 6.7 vCPU-hours."]}}